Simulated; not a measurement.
{"formula": "CaPdTe", "space_group": "P6_3/mmc", "property": "Seebeck coefficient against doping and temperature", "of": {"carriers": "electrons"}, "method": {"name": "Boltzmann equation at a constant relaxation time, on r²SCAN's bands with spin–orbit coupling", "program": "The DFT code and BoltzTraP2 26.3.1", "known_error": "In our tests on six undoped semimetals at 300 K, it had the wrong sign in four, and missed the measured coefficients by 9 to 177 μV/K. In later tests with the DFT code on ScAs and WSi₂, whose bands overlap by over 1 eV, it had the right signs, and missed their small coefficients by up to 7 μV/K. In our tests on 18 doped crystals with gaps under 1 eV in r²SCAN, it missed 76 measured coefficients by 24 μV/K in the median, and nine in ten by under 100."}, "notes": ["BoltzTraP2 interpolated the bands from 102 k-points that symmetry leaves distinct, and misses further points near the edges by about 3 meV.", "Each mass is that of one parabolic band with as many electrons and the same conductivity or Seebeck coefficient. Those are of the electrons alone, and count the undoped crystal's own among them.", "The values without an axis are for grains of all orientations side by side.", "While one sign of carrier conducts, the coefficient depends on how the relaxation time changes with energy, and not on its length. The second set of values has scattering in proportion to the density of states, which in doped crystals missed measurements by more, nearly always falling short, and sometimes had the wrong sign.", "Doping only moves the Fermi level in the static crystal's bands, which is crude at 10²¹ per cm³. Phonon drag and polarons are left out, and whether the crystal can be so doped or so heated isn't calculated."], "caution": "Some of these results are doubtful; see the notes after them.", "structure": {"cell": {"a": 4.58, "c": 7.959}, "sites": [["Ca", "2a", 0, 0, 0], ["Pd", "2c", "1/3", "2/3", 0.25], ["Te", "2d", "1/3", "2/3", 0.75]], "relaxed_in": "r²SCAN", "starting_structure": "a calculated one, made by putting other elements into a structure from the Materials Project or the Crystallography Open Database and relaxing it with the learned potential PET-OMat"}, "values": {"net_doping_per_cm3": [1e+18, 1e+19, 1e+20, 1e+21], "seebeck_coefficient_microvolt_per_K": {"300 K": [-104, -98, -107, -102], "600 K": [16, -94, -216, -168], "900 K": [48, 17, -206, -208]}, "seebeck_coefficient_with_scattering_by_density_of_states_microvolt_per_K": {"300 K": [-48, -13, 59, 27], "600 K": [-5, -17, 17, 74], "900 K": [42, 37, 16, 55]}, "seebeck_coefficient_by_axis_microvolt_per_K": {"a": {"300 K": [-107, -96, -92, -102], "600 K": [26, -79, -198, -162], "900 K": [67, 40, -179, -200]}, "c": {"300 K": [-60, -152, -214, -102], "600 K": [-111, -258, -330, -188], "900 K": [-137, -182, -348, -234]}}, "conductivity_over_relaxation_time_1e18_per_ohm_m_s": {"300 K": [0.54, 1.9, 6.9, 35], "600 K": [1.7, 1.8, 5.5, 33], "900 K": [4.6, 4.4, 5.5, 32]}, "conductivity_over_relaxation_time_by_axis_1e18_per_ohm_m_s": {"a": {"300 K": [0.77, 2.8, 9.1, 41], "600 K": [2.3, 2.4, 7.1, 39], "900 K": [6.3, 6.0, 6.9, 37]}, "c": {"300 K": [0.081, 0.24, 2.6, 23], "600 K": [0.38, 0.45, 2.4, 22], "900 K": [1.3, 1.3, 2.6, 22]}}, "undoped_seebeck_coefficient_microvolt_per_K": {"300 K": -34, "600 K": 29, "900 K": 51}, "undoped_seebeck_coefficient_with_scattering_by_density_of_states_microvolt_per_K": {"300 K": -45, "600 K": -3, "900 K": 42}, "undoped_seebeck_coefficient_by_axis_microvolt_per_K": {"a": {"300 K": -37, "600 K": 38, "900 K": 70}, "c": {"300 K": 16, "600 K": -91, "900 K": -132}}, "undoped_conductivity_over_relaxation_time_1e18_per_ohm_m_s": {"300 K": 0.44, "600 K": 1.7, "900 K": 4.6}, "undoped_conductivity_over_relaxation_time_by_axis_1e18_per_ohm_m_s": {"a": {"300 K": 0.63, "600 K": 2.4, "900 K": 6.3}, "c": {"300 K": 0.074, "600 K": 0.38, "900 K": 1.3}}, "undoped_carriers_of_each_sign_per_cm3": {"300 K": 8.8e+17, "600 K": 7.3e+18, "900 K": 2.7e+19}, "fermi_level_above_the_conduction_band_bottom_eV": {"300 K": [0.02, 0.09, 0.21, 0.32], "600 K": [-0.01, 0.02, 0.14, 0.29], "900 K": [-0.06, -0.05, 0.05, 0.24]}, "conductivity_mass_in_electron_masses": {"300 K": [0.094, 0.15, 0.41, 0.81], "600 K": [0.3, 0.32, 0.52, 0.84], "900 K": [0.61, 0.62, 0.68, 0.89]}, "seebeck_mass_in_electron_masses": {"300 K": [0.13, 0.17, 0.84, 3.7], "600 K": [0.49, 0.55, 1.3, 3.6], "900 K": [1.7, 1.7, 2.1, 3.5]}, "highest_power_factor_over_relaxation_time_1e10_W_per_m_K2_s": {"300 K": 36, "600 K": 94, "900 K": 140}, "doping_at_that_power_factor_per_cm3": {"300 K": 1e+21, "600 K": 1e+21, "900 K": 1e+21}, "seebeck_coefficient_at_that_power_factor_microvolt_per_K": {"300 K": -102, "600 K": -168, "900 K": -208}, "gap_of_these_bands_eV": 0.02}, "ground_state": {"method": "r²SCAN", "program": "dft", "energy_above_hull_meV_per_atom": 79, "magnetic_order": "none"}, "notes_on_the_results": {"notes": ["The undoped crystal's own electrons and holes change the coefficient by 10 μV/K or more up to 10¹⁸ per cm³ at 300 K, up to 10¹⁹ at 600 K and up to 10²⁰ at 900 K, and the second set's often at heavier doping and lower temperature too. Those values, of which some even have their sign reversed, hang on the gap, and on giving electrons and holes the same relaxation time. r²SCAN usually makes a gap too narrow. HSE06 gives these bands a gap of 0.14 eV.", "The bands have a gap of 0.02 eV, against a gap or overlap of under 0.05 eV without spin–orbit coupling. A narrow gap or an overlap can change much with the method, and these results with it.", "Within 0.3 eV of their bottom, the conduction bands have minima at a point near k = (0, 0, 0.15) (2 valleys), at a point near k = (0.5, 0, 0.4) (6 valleys, 0.24 eV higher) and at M (3 valleys, 0.30 eV higher). Here k is in the reciprocal axes of the conventional cell. Valleys with a barrier of under 15 meV between them count as one.", "If the real crystal has a gap, even HSE06 may leave it too narrow or closed, since the structure was relaxed without one, which can move the bonds that set it.", "The undoped values hang on the gap, and the coefficient above all on the assumption that electrons and holes have the same relaxation time. At 600 K the two sets disagree even in its sign, so the bands alone don't settle it.", "The highest power factor is sought among the dopings of 10¹⁷ to 10²¹ per cm³ that give the coefficient the carriers' own sign, and leave the Fermi level within 0.5 eV of the gap. At 300, 600 and 900 K it is still rising at one of those limits.", "The remaining notes are on the crystal's structure and ground state.", "The ground state's bands, in r²SCAN, touch or overlap only slightly, and that functional can close a real gap."]}, "run_times": {"this_property": ["r²SCAN+SOC single point with band energies, 4 runs (6 atoms, 486 k-points): from 6 s (bands at 15 k-points) to 11 s (bands at 73 k-points) on 16 vCPUs (AMD EPYC), summing to 34 s.", "BoltzTraP2, band interpolation and Boltzmann transport (6 atoms, 6 bands, 102 irreducible k-points): 20 s on 4 vCPUs (AMD EPYC).", "BoltzTraP2, band interpolation and search for valleys (6 atoms, 6 bands, 102 irreducible k-points): 16 s on 4 vCPUs (AMD EPYC).", "Together these used 11 vCPU-minutes."]}}